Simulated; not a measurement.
{"subject": "Diffusion of one Rh adatom on monolayer MoSe₂", "series": ["Adatoms on monolayer MoSe₂, in which the adatom changes", "Rh adatoms on free-standing monolayers, in which the monolayer changes"], "substrate": "The cell has Mo₁₆Se₃₂ and one adatom, in 13.22 × 13.22 Å at 60°, and is 18.8 Å high. The sheet is free-standing, with no atom held, and its unstrained r²SCAN+rVV10 lattice constant is 3.304 Å. The clean slab was relaxed in each semilocal method, also from one random shake, which found nothing lower by over 0.02 eV.", "method": {"r²SCAN+rVV10": "Plane-wave PAW in the DFT code, with a cutoff of 450 eV (the middle of a smooth one), 2 × 2 k-points centred on Γ, Gaussian smearing of 0.01 eV extrapolated to zero, and a dipole correction. Spin is collinear, with a free moment. Each site and saddle is converged to 0.03 eV/Å on DFT's own forces, and each saddle's DFT curvature along its path is negative or nearly zero, unless a doubt says otherwise. Forces had an SCF tolerance of 1e-6 eV an atom, which is looser than the default. Each energy had the default, and the program's search for lower electronic states.", "rev-vdW-DF2": "Converged in the same way at its own lattice constant (-0.0%), with a cutoff of 420 eV. Its points began at r²SCAN+rVV10's, and it had no search of its own for other sites or paths.", "PBEsol": "Converged in the same way at its own lattice constant (-1.1%), with a cutoff of 420 eV. Its points began at r²SCAN+rVV10's, and it had no search of its own for other sites or paths.", "HSE06+D3(BJ)": "Single points on r²SCAN+rVV10's structures, at 420 eV, with the search for lower electronic states. D3 has its published weights, under which its coefficients can jump along a path, so the barriers are HSE06's without it. Only each route's highest saddle was repeated.", "search": "The learned potential PET-MAD-S v1.6.0, corrected to this case's 24 r²SCAN+rVV10 points, proposed the structures. From 7 unlike places it found 2 sites and traced 2 paths between sites. Exchange with the surface's atoms isn't covered. Every energy here is DFT's, but which sites a saddle joins, and the stability of each point in other directions, rest on that corrected potential.", "left_out": "The energies have no zero-point or thermal part, and no spin–orbit coupling. The cell is neutral, and the surface has no defects but those named."}, "known_errors": ["Against 87 measured barriers on flat faces, mostly of metals, r²SCAN+rVV10's median error is 26% (0.08 eV), more often too high than too low, which misses our mark of 20%. Between cases that share an adatom or a substrate and differ by over 0.1 eV, it has the right order in 169 of 186 pairs, with a mean error of 47% of the mean difference. The measurements have errors too, and those of different laboratories sometimes differ severalfold. Only 9 of them aren't on metals (Ge(001), Si(001), TiO2(110), graphene), and there the median error is 31% (0.09 eV), or 26% in PBEsol.", "Against 26 measured adsorption energies of metal atoms, nearly all on metals, r²SCAN+rVV10's median error is 26% (0.53 eV; always guessing the measured median gives 15%), and it binds too strongly in 21. That misses our mark of 10%.", "A harder search from other starts, begun on another potential, was made for 10 random cases of this sort. It changed 1 of 8 barriers by over 0.03 eV (+0.03 eV), and 1 more had a value in only one of the searches. Rearranged structures are only met by chance, and it met one over 0.1 eV below the usual search's lowest in none of those cases. In one its lowest site was 0.4 eV (15%) higher.", "In 5 random cases on sheets, a wider cell changed barriers by a mean of 0.01 eV (2% of their mean size) and at most 0.02 eV, and adsorption energies by a mean of 0.03 eV (1% of their mean size) and at most 0.08 eV. In 1 case the larger cell gave no barrier."], "meanings": "An adsorption energy is from the clean slab and the free atom, and is negative where the atom binds. A barrier for hopping is the highest saddle on the lowest route that was found from the adatom's lowest site to a copy of it, less that site's energy. A structure counts as rearranged, and not as a site, if an atom of the slab has left its place, or if the adatom lies over 2 Å below where it would touch the slab from above (by covalent radii).", "energies_eV": {"barrier for hopping, in the easiest direction": {"r²SCAN+rVV10": 0.849, "rev-vdW-DF2": 0.822, "PBEsol": 0.967, "HSE06": 0.662}, "adsorption energy": {"r²SCAN+rVV10": -2.687, "rev-vdW-DF2": -3.002, "PBEsol": -3.542, "HSE06+D3(BJ)": -2.501}}, "agreement_between_methods": ["The barrier for hopping spans 0.305 eV among these 4 methods, or 37% of their mean size.", "The adsorption energy spans 1.041 eV among these 4 methods, or 35% of their mean size.", "They agree on the sign of each energy that more than one of them gives."], "rates_per_second": {"about": "At 25, 100, 250 and 400 °C, for crossing one copy of that saddle from the site that its barrier counts from, by transition-state theory with no tunnelling or recrossing. Every method takes r²SCAN+rVV10's prefactors, which treat the adatom alone, on a held slab, as a quantum harmonic oscillator. The prefactors haven't been checked against measurements, and an error of 0.1 eV in a barrier changes a rate 49-fold at 25 °C and 5.6-fold at 400 °C.", "hopping, in the easiest direction": {"prefactor": "9.8e12, 9.7e12, 9.5e12, 9.5e12 (from vibrations of 4.5, 4.7 and 4.9 THz at the site, and 2.5 and 4.4 THz across the saddle)", "r²SCAN+rVV10": "4.4e-2, 3.3e1, 6.3e4, 4.2e6", "rev-vdW-DF2": "1.3e-1, 7.6e1, 1.1e5, 6.6e6", "PBEsol": "4.4e-4, 8.4e-1, 4.6e3, 5.5e5", "HSE06": "6.3e1, 1.1e4, 4.0e6, 1.0e8", "fastest_over_slowest": "1.4e5, 1.3e4, 8.7e2, 1.9e2"}}, "routes_in_r²SCAN+rVV10": {"barrier for hopping, in the easiest direction": "Routes of this height span the whole plane. On the corrected potential one of them has 2 moves, of 1.9 and 2.0 Å, and advances by (-1.7, -2.9) Å."}, "sites_and_saddles_in_r²SCAN+rVV10": {"lowest site": {"place": "the site above Mo", "nearest_neighbours_A": "2 Se at 2.35, 1 Se at 2.37, 1 Mo at 2.80", "height_over_the_clean_slab's_outermost_atom_A": 1.23, "most_displaced_atom_of_the_slab": "Se, by 0.18 Å", "adatom's_Bader_charge_e": 0.09, "adatom's_Hirshfeld_moment_muB": 0.68, "cell's_moment_muB": 1.0, "highest_filled_and_lowest_empty_level_at_the_sampled_k_points_from_the_vacuum_eV": {"r²SCAN+rVV10": [-4.92, -4.6], "HSE06+D3(BJ)": [-5.19, -4.07]}, "atoms_around_the_adatom_A": "Rh 0.00 0.00 0.00; Se -0.07 -2.05 -1.15; Se 1.74 1.08 -1.15; Se -1.80 1.04 -1.13; Mo -0.02 0.01 -2.80; Se 3.27 -1.89 -1.23; Se -0.03 3.86 -1.23; Se -3.36 -1.91 -1.23"}, "saddle of the hop": {"energy_over_the_lowest_site_eV": 0.849, "place": "0.8 Å from a hexagon's centre", "nearest_neighbours_A": "2 Se at 2.39", "height_over_the_clean_slab's_outermost_atom_A": 1.76, "most_displaced_atom_of_the_slab": "Se, by 0.06 Å", "adatom's_Bader_charge_e": 0.11, "adatom's_Hirshfeld_moment_muB": 0.78, "cell's_moment_muB": 1.0, "highest_filled_and_lowest_empty_level_at_the_sampled_k_points_from_the_vacuum_eV": {"r²SCAN+rVV10": [-4.43, -3.95], "HSE06+D3(BJ)": [-4.86, -3.47]}, "adatom's_rough_share_of_the_motion_along_the_path": 0.96, "atoms_around_the_adatom_A": "Rh 0.00 0.00 0.00; Se -1.60 -0.17 -1.76; Se 1.60 -0.17 -1.76; Se 0.00 2.65 -1.75; Se 0.00 -3.05 -1.77; Mo 0.00 -1.17 -3.46; Mo -1.65 1.73 -3.43; Mo 1.65 1.73 -3.43"}, "other site 1": {"energy_over_the_lowest_site_eV": 0.714, "place": "a hexagon's centre", "nearest_neighbours_A": "1 Se at 2.44, 2 Se at 2.47", "height_over_the_clean_slab's_outermost_atom_A": 1.59, "most_displaced_atom_of_the_slab": "Se, by 0.04 Å", "adatom's_Bader_charge_e": 0.16, "adatom's_Hirshfeld_moment_muB": 0.84, "cell's_moment_muB": 1.0, "highest_filled_and_lowest_empty_level_at_the_sampled_k_points_from_the_vacuum_eV": {"r²SCAN+rVV10": [-4.52, -4.12]}, "atoms_around_the_adatom_A": "Rh 0.00 0.00 0.00; Se 0.00 1.88 -1.55; Se -1.62 -0.99 -1.58; Se 1.62 -0.99 -1.58; Mo -1.65 0.92 -3.25; Mo 1.65 0.92 -3.25; Mo 0.00 -1.97 -3.26; Se 3.30 1.87 -1.59; Se -3.30 1.87 -1.59; Se 0.00 -3.86 -1.59"}}, "clean_surface": {"band_edges_on_a_Γ_centred_3x3_mesh_from_the_vacuum_eV": {"r²SCAN+rVV10": [-5.58, -4.01], "HSE06+D3(BJ)": [-5.72, -3.81]}, "the_same_at_the_k_points_of_the_adatom's_runs,_which_can_miss_the_edges": {"r²SCAN+rVV10": [-5.69, -3.86], "HSE06+D3(BJ)": [-5.86, -3.64]}}, "free_atom": {"moment_muB": {"r²SCAN+rVV10": 3.0, "rev-vdW-DF2": 3.0, "PBEsol": 3.0, "HSE06+D3(BJ)": 3.0}}, "run_times": ["r²SCAN+rVV10 scan of a sheet's lattice constant in the DFT code (3 atoms): 17 s on 8 vCPUs (AMD EPYC).", "r²SCAN+rVV10 relaxation of a clean slab (48 atoms): 177 s on 16 vCPUs (AMD EPYC).", "search for sites and paths on the learned potential PET-MAD-S v1.6.0 (49 atoms): 65 s on 8 vCPUs (AMD EPYC).", "r²SCAN+rVV10 single points that steer the search in the DFT code, 4 runs (49 atoms): 20 to 27 s each on one H100.", "search for sites and paths on the learned potential PET-MAD-S v1.6.0, corrected to the DFT points so far, 3 runs (49 atoms): 154 to 168 s each on 8 vCPUs (AMD EPYC, Intel Xeon).", "r²SCAN+rVV10 points that settle a minimum, and its search for lower states, in the DFT code, 2 runs (49 atoms): 53 to 71 s each on one H100.", "r²SCAN+rVV10 points that settle a saddle, and its search for lower states, in the DFT code (49 atoms): 58 s on one H100.", "r²SCAN+rVV10 single point of a clean slab, with the search for lower states, in the DFT code (48 atoms): 176 s on 16 vCPUs (AMD EPYC).", "r²SCAN+rVV10 states of a free atom in the DFT code (1 atoms): 35 s on 8 vCPUs (AMD EPYC).", "r²SCAN+rVV10 single point of a clean slab, for its band edges, in the DFT code (48 atoms): 9 s on one H200.", "r²SCAN+rVV10 single points for the adatom's vibrations in the DFT code, 2 runs (49 atoms): 24 to 26 s each on one H100.", "rev-vdW-DF2 scan of a sheet's lattice constant in the DFT code (3 atoms): 22 s on 8 vCPUs (AMD EPYC).", "rev-vdW-DF2 relaxation of a clean slab, 2 runs (48 atoms): 13 to 74 s each on 16 vCPUs (AMD EPYC).", "rev-vdW-DF2 single point of a clean slab, with the search for lower states, in the DFT code (48 atoms): 49 s on 16 vCPUs (AMD EPYC).", "rev-vdW-DF2 states of a free atom in the DFT code (1 atoms): 26 s on 8 vCPUs (AMD EPYC).", "rev-vdW-DF2 points that settle a minimum, and its search for lower states, in the DFT code (49 atoms): 43 s on one H100.", "rev-vdW-DF2 points that settle a saddle, and its search for lower states, in the DFT code (49 atoms): 32 s on one H100.", "PBEsol scan of a sheet's lattice constant in the DFT code (3 atoms): 14 s on 8 vCPUs (AMD EPYC).", "PBEsol relaxation of a clean slab, 2 runs (48 atoms): 9 to 67 s each on 16 vCPUs (AMD EPYC).", "PBEsol single point of a clean slab, with the search for lower states, in the DFT code (48 atoms): 39 s on 16 vCPUs (AMD EPYC).", "PBEsol states of a free atom in the DFT code (1 atoms): 15 s on 8 vCPUs (AMD EPYC).", "PBEsol points that settle a minimum, and its search for lower states, in the DFT code (49 atoms): 36 s on one H100.", "PBEsol points that settle a saddle, and its search for lower states, in the DFT code (49 atoms): 28 s on one H100.", "HSE06+D3(BJ) single point of a clean slab, with the search for lower states, in the DFT code (48 atoms): 41 s on one H200.", "HSE06+D3(BJ) states of a free atom in the DFT code (1 atoms): 34 s on 8 vCPUs (AMD EPYC).", "HSE06+D3(BJ) single point of a clean slab, for its band edges, in the DFT code (48 atoms): 15 s on one H200.", "HSE06+D3(BJ) single points, with the search for lower states, in the DFT code (49 atoms): 103 s on one H100."]}